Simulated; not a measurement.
{"formula": "BaAgMnSe3", "space_group": "P2_1/m", "property": "orbital make-up of the electronic states", "method": {"name": "r²SCAN, with Löwdin's projections of the states", "program": "our DFT code", "known_error": "In our tests on 61 crystals, our DFT code and VASP agreed within 0.05 eV on a centre and 1 point on a share nine times in ten, but another choice of orbitals often changes a share by 10 to 60% of itself, and typically moves a centre by 0.1 eV, or by 0.3 for an early metal's d and 0.7 for a metal's p."}, "notes": ["Our DFT code projects the states on free atoms' orbitals, made orthogonal by Löwdin's method, and our own script averages over energy, so counts and shares are approximate.", "A shell's centre is the mean energy of the middle 80% of its filled states, over all its element's atoms, and its marks are the means around their 10% and 90% points. Its count includes its share of the bonds, so a formally empty shell has one too.", "Energies are from the Fermi level, and states are counted down to −12 eV, or −17 for Ba 5p and Se 4p. A shell may have gaps between its marks, so its centre is a mean and needn't be a level. Weight in a distant band can pull a mark far out, and the centre too.", "Densities of states are of both spins, and are converged to about 5%, except beside narrow peaks and in dips. Those at the Fermi level are averaged over about 0.1 eV, so beside a steep edge they take in its tail.", "The rest of the states lies in shells that aren't named, such as most elements' outer s, or in no orbital, as between the atoms. Most metals' empty p shells aren't projected on, so their neighbours' counts and shares take in part of that weight.", "The empty d shell of Ba is projected on for the shares, and not for the counts.", "The d shell of Ba is wide enough to take in part of the neighbours' states, so its weight at the Fermi level can be too high.", "These states are calculated without spin–orbit coupling, which would split Ba 5p and Se 4p.", "The remaining notes are on the crystal's structure and ground state.", "Without a U, r²SCAN can turn an insulating sulfide or selenide with moments into a metal, as r²SCAN did GaV₄S₈ in our tests, though most such metals had no gap in HSE06 either.", "r²SCAN can give a metal moments that are too large, or that the real one lacks, and can choose the wrong order."], "values": {"filled_shells": {"Ag 4d": {"electrons_per_atom": 9.8, "centre_eV": -4.04, "lower_mark_eV": -5.0, "upper_mark_eV": -2.0}, "Ba 5p": {"electrons_per_atom": 6.0, "centre_eV": -13.05, "lower_mark_eV": -13.7, "upper_mark_eV": -12.2}, "Mn 3d": {"electrons_per_atom": 5.3, "centre_eV": -3.3, "lower_mark_eV": -4.3, "upper_mark_eV": -1.6}, "Se 4p": {"electrons_per_atom": 5.0, "centre_eV": -2.52, "lower_mark_eV": -4.7, "upper_mark_eV": -0.7}}, "states_at_the_fermi_level_per_eV_per_atom": 0.25, "mean_states_per_eV_per_atom_in_ranges_from_the_fermi_level": {"−1.5 to 0 eV": 0.68, "−0.3 to 0 eV": 0.44, "0 to 0.3 eV": 0.28, "0 to 1.5 eV": 0.12}, "shares_at_the_fermi_level_percent": {"Se 4p": 73, "Mn 3d": 14, "Ag 4d": 6, "Ba 5d": 4, "the rest": 4}, "states_at_the_fermi_level_per_eV_per_atom_of_its_element": {"Ag 4d": 0.084, "Ba 5d": 0.063, "Mn 3d": 0.21, "Se 4p": 0.36}}, "structure": {"cell": {"a": 8.06, "b": 4.183, "c": 9.393, "beta": 109.32}, "sites": [["Ag", "2e", 0.0879, 0.25, 0.0955], ["Ba", "2e", 0.2269, 0.25, 0.7607], ["Mn", "2e", 0.6792, 0.25, 0.6516], ["Se", "2e", 0.1094, 0.25, 0.3788], ["Se", "2e", 0.5452, 0.25, 0.3701], ["Se", "2e", 0.7186, 0.25, 0.9397]], "relaxed_in": "r²SCAN", "starting_structure": "a calculated one from the Open Quantum Materials Database"}, "ground_state": {"method": "r²SCAN", "program": "our DFT code", "energy_above_hull_meV_per_atom": 75, "magnetic_order": "ferromagnetic"}, "notes_on_the_results": {"notes": ["Within 1.5 eV of the Fermi level the density of states, per eV and atom and averaged over about 0.1 eV, is highest (1.03) at −1.30 eV. Unaveraged, it is under 0.002, as in a gap or a very light band, from about +0.53 to +1.18 eV."]}, "run_times": {"this_property": ["Our DFT code, r²SCAN single point with density of states, 2 runs (12 atoms, 180 k-points, 1,152-point k-mesh for the density of states, spin-polarised): 1.9 to 2.3 min each on 16 vCPUs (AMD EPYC).", "Of these, the runs added for the analysis of the shells (methods run: r²SCAN) used 37 vCPU-minutes.", "Of these, the runs added for the analysis of the Fermi level (methods run: r²SCAN) used 31 vCPU-minutes.", "A calculation may also rest on runs that weren't added for it."]}}